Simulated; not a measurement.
{"formula": "CeSbTe", "space_group": "Pnma", "property": "a calculation that gave no result", "of": {"calculation": "a search for hops corrected by DFT", "settings": {"ion": "Ce", "by": "vacancy", "directions": 1}}, "method": {"name": "a search for hops corrected by DFT, for the crystal as relaxed in r²SCAN+rVV10", "program": "UPET 0.3.1, and the DFT code"}, "notes": ["The remaining notes are on the crystal's structure and ground state.", "r²SCAN leaves the 4f electron of trivalent Ce at the Fermi level, which can make an insulator a metal. A partly filled 4f shell has several states in r²SCAN, and a calculation can end in one that is up to 0.1 eV per atom above the lowest.", "r²SCAN+rVV10 can give a metal moments that are too large, or that the real one lacks, and can choose the wrong order."], "caution": "The crystal's structure or ground state is in some doubt; see the notes after the results.", "structure": {"cell": {"a": 18.861, "b": 4.367, "c": 4.367}, "sites": [["Ce", "4c", 0.1382, 0.25, 0.246], ["Sb", "4c", 0, 0.25, 0.7423], ["Te", "4c", 0.3142, 0.25, 0.2471]], "relaxed_in": "r²SCAN+rVV10", "starting_structure": "a measured one from the Crystallography Open Database"}, "ground_state": {"method": "r²SCAN+rVV10", "program": "dft", "energy_above_hull_meV_per_atom": 0, "magnetic_order": "ferromagnetic", "kind_of_order_is_decided_in_this_method": false}, "notes_on_the_results": {"notes": ["No barrier is given for Ce by vacancies, since a calculation of the supercell couldn't be completed. The search ran in the learned potential PET-OMat, in a supercell of 96 atoms that repeats every 12.4 Å, with the crystal's lattice held. The vacancy and its saddles were then relaxed again in a cell of 192 atoms (17.5 Å), whose energies are given. Energies are counted from the vacancy's lowest form. The lowest hops are one of 4.37 Å along b, with its saddle at 2.50 eV; one of 4.37 Å along c, at 2.50 eV; one of 5.23 Å along ⟨122⟩, at 3.53 eV; one of 6.18 Å along ⟨011⟩, at 4.58 eV. Of 12 candidate hops, 4 were followed to a saddle. As the potential relaxes them, without DFT, the hops that it followed to a saddle cross the crystal along b at 2.50 eV. That figure doesn't count as a value. Every barrier, place, length and energy here, but the perfect crystal's, comes from structures that the learned potential relaxed and DFT didn't. For such a defect a potential can be much farther from DFT than for a simple ion in a salt. In the supercell the potential has 2.48 eV for the saddle that limits its own easiest path, and on the same structures, with no atom moved, a second potential, MACE-MPA-0, has 2.48 eV.", "The remaining notes are on the crystal's structure and ground state.", "The magnetic order is undecided, since the lowest states are too close to rank with confidence.", "A distortion to a lower symmetry shifts atoms by up to 0.03 Å, which is averaged out in the structure that is given."]}, "run_times": {"this_calculation": ["The learned potential PET-OMat, relaxations and nudged elastic bands for a vacancy's hops, then single points of the smaller cell in MACE-MPA-0 (95 atoms, at least 4 paths, minima and saddles relaxed again with 191 atoms): 7.2 min on 16 vCPUs (Intel Xeon).", "The learned potential PET-OMat, finite-difference Hessian to precondition DFT's steps, 2 runs (95 atoms): 65 s each on 4 vCPUs (AMD EPYC).", "r²SCAN+rVV10 single point, with its SCF unconverged, 2 runs (95 atoms, 32 k-points, spin-polarised): 6.2 to 6.8 h each on 32 vCPUs (Intel Xeon).", "r²SCAN+rVV10 single point, out of memory, 2 runs (95 atoms, 32 k-points, spin-polarised): 5 to 6 s each on 32 vCPUs (Intel Xeon).", "r²SCAN+rVV10 single point, unfinished, 2 runs (95 atoms, 32 k-points, spin-polarised): 7.5 h each on 32 vCPUs (Intel Xeon).", "Together these used 897 vCPU-hours."]}}